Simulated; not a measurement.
{"formula": "RhIrPd2", "space_group": "R3m", "property": "orbital make-up of the electronic states", "method": {"name": "r²SCAN, with Löwdin's projections of the states", "program": "our DFT code", "known_error": "In our tests on 61 crystals, our DFT code and VASP agreed within 0.05 eV on a centre and 1 point on a share nine times in ten, but another choice of orbitals often changes a share by 10 to 60% of itself, and typically moves a centre by 0.1 eV, or by 0.3 for an early metal's d and 0.7 for a metal's p."}, "notes": ["Our DFT code projects the states on free atoms' orbitals, made orthogonal by Löwdin's method, and our own script averages over energy, so counts and shares are approximate.", "A shell's centre is the mean energy of the middle 80% of its filled states, over all its element's atoms, and its marks are the means around their 10% and 90% points. Its count includes its share of the bonds, so a formally empty shell has one too.", "Energies are from the Fermi level, and states are counted down to −12 eV. A shell may have gaps between its marks, so its centre is a mean and needn't be a level. Weight in a distant band can pull a mark far out, and the centre too.", "Densities of states are of both spins, and are converged to about 5%, except beside narrow peaks and in dips. Those at the Fermi level are averaged over about 0.1 eV, so beside a steep edge they take in its tail.", "The rest of the states lies in shells that aren't named, such as most elements' outer s, or in no orbital, as between the atoms. Most metals' empty p shells aren't projected on, so their neighbours' counts and shares take in part of that weight.", "These states are calculated without spin–orbit coupling, which would split Ir 5d."], "structure": {"cell": {"a": 2.731, "c": 26.796}, "sites": [["Rh", "3a", 0, 0, 0], ["Ir", "3a", 0, 0, 0.254], ["Pd", "3a", 0, 0, 0.4177], ["Pd", "3a", 0, 0, 0.8364]], "relaxed_in": "r²SCAN", "starting_structure": "a calculated one from the Alexandria database"}, "values": {"filled_shells": {"Rh 4d": {"electrons_per_atom": 8.1, "centre_eV": -3.09, "lower_mark_eV": -5.6, "upper_mark_eV": -0.6}, "Ir 5d": {"electrons_per_atom": 7.8, "centre_eV": -3.74, "lower_mark_eV": -6.3, "upper_mark_eV": -0.7}, "Pd 4d": {"electrons_per_atom": 9.2, "centre_eV": -2.81, "lower_mark_eV": -5.0, "upper_mark_eV": -0.6}}, "states_at_the_fermi_level_per_eV_per_atom": 1.19, "mean_states_per_eV_per_atom_in_ranges_from_the_fermi_level": {"−1.5 to 0 eV": 1.32, "−0.3 to 0 eV": 1.61, "0 to 0.3 eV": 1.32, "0 to 1.5 eV": 0.79}, "shares_at_the_fermi_level_percent": {"Pd 4d": 41, "Rh 4d": 29, "Ir 5d": 24, "the rest": 6}, "states_at_the_fermi_level_per_eV_per_atom_of_its_element": {"Rh 4d": 1.39, "Ir 5d": 1.14, "Pd 4d": 0.99}}, "ground_state": {"method": "r²SCAN", "program": "our DFT code", "energy_above_hull_meV_per_atom": 76, "magnetic_order": "none"}, "notes_on_the_results": {"notes": ["Within 1.5 eV of the Fermi level the density of states, per eV and atom and averaged over about 0.1 eV, is highest (1.73) at −0.20 eV. Within 1.5 eV of the Fermi level it is lowest (0.25) at +1.45 eV."]}, "run_times": {"this_property": ["Our DFT code, r²SCAN single point with density of states (4 atoms, 15×15×15 k-mesh, 28×28×28 k-mesh for the density of states): 61 s on 16 vCPUs (Intel Xeon)."]}}